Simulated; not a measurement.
{"material": "amorphous Ti₀.₆Ta₀.₄O₂.₂ on GaN", "family": "amorphous insulators on GaN and silicon carbide", "design": {"channel": "GaN", "host": "Ti", "guest": "Ta", "share": 0.4, "nitrogen": 0}, "what": "band alignment of amorphous Ti₀.₆Ta₀.₄O₂.₂ on GaN(0001)", "method": "The line-up is the mean of 10 stacks in r²SCAN, and the insulator's edges are the median of 6 vibrating cells in dielectric-dependent PBE0. All were quenched with the learned potential PET-MAD. The channel's edges are HSE06's, with spin–orbit coupling. The code is our DFT code, but for the channel's lattice and spin–orbit shift and the permittivity, which are VASP's. The interfaces are abrupt, with no interlayer. A stack has a gap if r²SCAN gives it over 0.3 eV at its one k-point. The others are averaged in, and the barriers are unsound if they are the majority. The optical permittivity is from r²SCAN in VASP.", "check_against_measurements": {"summary": "Barriers for holes were compared with 18 photoemission values from three groups, mostly of simple oxides on GaN. A change of insulator within one group's values was 0.63 eV off, against 1.03 eV for predicting no change, but among the metal oxides alone it was hardly better than predicting no change. Barriers for electrons failed the same check (1.6 eV off, no better than no change), and oxynitrides, the interface's own dipole and the other properties are unchecked.", "properties": {"barrier for holes": {"bar": "missed, with an error in a change of 0.63 eV, where 0.5 was allowed and predicting no change gives 1.03", "least_change_taken_as_resolved": "0.65 eV"}}, "failed": {"barrier for electrons": "an error in a change of 1.63 eV, against a bar of 0.50 and 1.60 for predicting no change"}}, "known_limit": "Against 12 measured cases on GaN and SiC, ten of this method's conduction edges were within about 0.8 eV, as often high as low. MgO's was about 3 eV too low, and that of an oxide of Al and Ti 1.5 eV too high. So a change in the barrier for electrons between insulators was no better than predicting none.", "caveats": ["By our own rule, a cell is partly crystallised if its cations' strongest Bragg peak is over half a perfect crystal's. Glassy ones have 0.15 to 0.4 of it, and some lie between.", "The hybrid's gaps of these glasses can miss those of real films by about 2 eV either way. Silica's is 9.9 eV against a measured 8.9 (Afanas'ev and Stesmans, 2000), and MgO's barriers on GaN are 2.3 eV for holes and 0.1 for electrons, against a measured 1.2 and 2.8 (Supardan and colleagues, 2019)."], "against_photoemission": "This very pair wasn't compared. In the check's TiO₂ on GaN, the insulator's conduction edge over the channel's valence edge is 0.53 eV above one group's measured value, and the barrier for holes is 0.34 eV above one group's measured value. This design may miss by another amount.", "percent_of_stacks_with_a_gap": 100.0, "channel_gap_ev": 3.154, "values": {"electron_barrier_ev": 0.836, "hole_barrier_ev": 0.989, "insulator_gap_ev": 4.979, "density_g_cm3": 5.056, "optical_permittivity": 4.392}, "standard_errors_of_sampling": {"electron_barrier_ev": 0.07, "hole_barrier_ev": 0.078, "insulator_gap_ev": 0.073, "density_g_cm3": 0.051, "optical_permittivity": 0.044}, "partly_crystallised_but_counted_with_the_rest": {"stacks": "0 of 10", "cells_of_the_glass": "0 of 6"}, "definitions": "The barrier for holes is the channel's valence edge less the insulator's, and that for electrons is the insulator's conduction edge less the channel's. By our own rule, the glass's valence edge passes over one filled level for every 20 anions, which in oxides usually puts it 0.2 to 0.7 eV under the highest, and with nitrogen can put it further. Its conduction edge passes over up to as many empty levels that are spread over fewer than ten atoms.", "run_times": ["r²SCAN and HSE06 on the channel's crystal in our DFT code (4 atoms): 11 s on 16 vCPUs (Intel Xeon).", "melt, quench and vibrations of the glass with PET-MAD, 6 runs (96 atoms): 2,387 to 5,076 s each on 4 vCPUs (AMD EPYC).", "r²SCAN relaxation of the glass in our DFT code, 6 runs (96 atoms): 138 to 1,057 s each on 16 vCPUs (AMD EPYC, Intel Xeon).", "levels of the glass in our DFT code, once with HSE06 and twice with dielectric-dependent PBE0, 6 runs (96 atoms): 223 to 655 s each on 16 vCPUs (AMD EPYC, Intel Xeon).", "melt and quench of the insulator on the channel with PET-MAD, 10 runs (289 atoms): 790 to 1,932 s each on 16 vCPUs (AMD EPYC, Intel Xeon).", "r²SCAN relaxation of the stack in our DFT code, 10 runs (379 atoms): 419 to 1,369 s each on 16 vCPUs (AMD EPYC, Intel Xeon)."]}